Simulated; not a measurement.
{"formula": "C7H5BrO2", "space_group": "C2/c", "property": "Bader charges", "method": {"name": "r²SCAN+rVV10, with Bader's analysis of the density", "program": "our DFT code", "known_error": "In our tests on over 100 crystals, our DFT code's and VASP's mean charges of an element differed by 0.01 e in the median, and by about 0.3 e at most, in perchlorates, where our DFT code's match a calculation with all the electrons."}, "notes": ["Sites are numbered by element in the order of the structure's list, and are given only where an element's atoms differ by 0.05 e or more.", "A Bader charge is not an oxidation state: in a salt it's usually smaller, and in an alloy it also counts how the atoms share the space.", "Our own script averages the atoms' charges, and gives any maximum of the density on a bond between two like atoms of a non-metal or metalloid to those atoms.", "The remaining notes are on the crystal's structure and ground state.", "In a crystal of molecules, the gap in r²SCAN+rVV10 was typically 35 to 45% narrower than by G₀W₀ in our tests."], "values": {"mean_charges_e": {"C": 0.22, "H": 0.2, "O": -1.24, "Br": -0.07}, "charges_of_unlike_sites_e": {"C1": 1.66, "C2": 0.0, "C3": -0.02, "C4": 0.02, "C5": -0.1, "C6": -0.02, "C7": 0.02, "H1": 0.66, "H2": 0.09, "H3": 0.07, "H4": 0.1, "H5": 0.08}, "mean_basin_volumes_Å3": {"C": 9.8, "H": 5.1, "O": 15.9, "Br": 34.3}}, "structure": {"cell": {"a": 14.667, "b": 3.89, "c": 22.559, "beta": 96.64}, "sites": [["C", "8f", 0.1035, 0.1035, 0.0561], ["C", "8f", 0.1453, 0.289, 0.8918], ["C", "8f", 0.1464, 0.1137, 0.8383], ["C", "8f", 0.1876, 0.1952, 0.0956], ["C", "8f", 0.1886, 0.3678, 0.1503], ["C", "8f", 0.2275, 0.3833, 0.9241], ["C", "8f", 0.2292, 0.0381, 0.817], ["H", "8f", 0.059, 0.1571, 0.4867], ["H", "8f", 0.0807, 0.3533, 0.9079], ["H", "8f", 0.0829, 0.0324, 0.8127], ["H", "8f", 0.2273, 0.4804, 0.4658], ["H", "8f", 0.23, 0.0971, 0.2752], ["O", "8f", 0.0276, 0.2312, 0.06], ["O", "8f", 0.1176, 0.1209, 0.5144], ["Br", "8f", 0.0806, 0.4806, 0.1853]], "relaxed_in": "r²SCAN+rVV10", "starting_structure": "a measured one from the Crystallography Open Database"}, "ground_state": {"method": "r²SCAN+rVV10", "program": "our DFT code", "energy_above_hull_meV_per_atom": 227, "magnetic_order": "none"}, "run_times": {"this_property": ["Our DFT code, r²SCAN+rVV10 single point with Bader charges (60 atoms, 80 k-points): 19 s on 16 vCPUs (AMD EPYC)."]}}